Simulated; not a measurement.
{"formula": "Ti6CoRh5", "space_group": "Cmmm", "property": "magnetic ground state among collinear orders", "method": {"name": "r²SCAN", "program": "dft", "known_error": "On metals of V to Ni other than oxides and halides in our tests, it told rightly whether a magnet has a net moment or is an antiferromagnet in 82 of 96, made strong magnets' net moments 14% too large on average, and gave moments to 13 of 22 that have no magnetic order. Its competing phases and elements may have used any of our builds. Put on one zero, their energies agreed within 0.13 meV per atom in nine of ten, but about one magnetic run in fifty ended in another state."}, "notes": ["The moments are spins alone, and a site's is that within a sphere whose radius is about 0.4 of its atom's shortest bond.", "A label such as Rh2 counts that element's sites, in the structure's order.", "r²SCAN puts the magnetic metals Cr, Fe and Co too low in energy beside many of their compounds, so one that has been made can seem unstable, most of all where that element is among its competing phases.", "Plain r²SCAN's moments in the antiferromagnetic metals that we tested were about right where the measured ones are large, but 1 to 2 μB too high where those are about 2 μB or less. Plain r²SCAN also gives moments, small or large, to many metals that have no magnetic order."], "caution": "Some of these results are doubtful; see the notes after them.", "structure": {"cell": {"a": 4.236, "b": 12.732, "c": 6.467}, "sites": [["Ti", "4k", 0, 0, 0.2427], ["Ti", "8n", 0, 0.3353, 0.2474], ["Co", "2b", 0.5, 0, 0], ["Rh", "2c", 0.5, 0, 0.5], ["Rh", "4i", 0, 0.1665, 0], ["Rh", "4j", 0, 0.1671, 0.5]], "relaxed_in": "r²SCAN", "starting_structure": "a calculated one from the Alexandria database"}, "values": {"magnetic_order": "antiferromagnetic", "kind_of_order_is_decided_in_this_method": true, "net_moment_μB_per_formula_unit": 0.0, "site_moments_μB": {"Co": [1.63, -1.63], "Rh2": [0.03, -0.03]}, "list_of_orders": [{"order": "the ground state's order (spins opposed in all of the Co–Co pairs at 4.23 Å, all at 6.50 Å and half at 6.69 Å)", "energy_meV_per_magnetic_atom": -21}, {"order": "spins opposed in none of the Co–Co pairs at 4.23 Å, all at 6.50 Å and none at 6.69 Å", "energy_meV_per_magnetic_atom": -21}, {"order": "spins opposed in none of the Co–Co pairs at 4.23 Å, all at 6.50 Å and all at 6.69 Å", "energy_meV_per_magnetic_atom": -14.6}, {"order": "spins opposed in all of the Co–Co pairs at 4.23 Å, none at 6.50 Å and half at 6.69 Å", "energy_meV_per_magnetic_atom": -3.0}, {"order": "parallel spins", "energy_meV_per_magnetic_atom": 0}]}, "ground_state": {"method": "r²SCAN", "program": "dft", "energy_above_hull_meV_per_atom": 25}, "notes_on_the_results": {"notes": ["By their coarse meshes of k-points, the list's energies can be several meV off.", "Spins are opposed in all of the Co–Co pairs at 4.24 Å. The spins form alternating (111) layers, 3.4 Å apart.", "This is the lowest state found from seven collinear starts. The list's distances and energies, per Co, are from rougher runs with fewer k-points, on the structure relaxed from parallel spins. With the two compared states relaxed and with the full k-points, this state lies 19.2 meV per Co below parallel spins. The list leaves out further states, from +5.9 up."]}}